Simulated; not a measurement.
{"formula": "MgAl2Se4", "space_group": "R-3m", "property": "point defect", "of": {"defect": "interstitial H"}, "method": {"name": "HSE06 supercell at one k-point, with the atoms held where r²SCAN+rVV10 left them after a search in PBEsol, and corrected for its size", "program": "VASP 6.6.1, with our DFT code for the band gap and the permittivities, and pydefect 0.10.1 for the correction", "known_error": "Hydrogen's levels were 0.09 eV from measured ones on average in eight semiconductors."}, "notes": ["Charges from +1 to −1 were calculated, in a supercell of 49 atoms whose images lie 10.3 Å apart. There, at one mean-value k-point, away from Γ, VASP relaxed twelve defect structures with PBEsol, and then, with r²SCAN+rVV10, the best at each charge that the defect held. A relaxation stops, often at its first step in the second functional, once it is predicted to gain under 4 meV more in the first or 8 meV in the second, and that gain is counted. One that runs out of steps may have up to 50 meV left. The size correction (after Kumagai and Oba) uses a static permittivity of 6.4 to 9.0 by axis.", "Only its likeliest places were calculated, so a lower one may have been missed. Only the nearest neighbours are listed, so longer bonds may be left out.", "The remaining notes are on the crystal's structure and ground state.", "The gap in r²SCAN+rVV10 is typically 20 to 30% too narrow, by our tests."], "caution": "The crystal's structure or ground state is in some doubt; see the notes after the results.", "structure": {"cell": {"a": 3.875, "c": 38.693}, "sites": [["Mg", "3a", 0, 0, 0], ["Al", "6c", 0, 0, 0.2372], ["Se", "6c", 0, 0, 0.1234], ["Se", "6c", 0, 0, 0.2962]], "relaxed_in": "r²SCAN+rVV10", "starting_structure": "a calculated one from the Materials Project"}, "values": {"host_band_gap_eV": 2.08, "stable_charges": [1, -1], "transition_levels": [{"charges": "+1/-1", "above_valence_band_eV": 0.99, "below_conduction_band_eV": 1.09}]}, "ground_state": {"method": "r²SCAN+rVV10", "program": "our DFT code", "energy_above_hull_meV_per_atom": 23, "magnetic_order": "none"}, "notes_on_the_results": {"notes": ["VASP then ran HSE06 on three of the defect's structures and on the perfect cell, with the atoms held. Those are the states that were stable in r²SCAN or might become so, and the hybrid hasn't tested any other charge. The valence-band top is the perfect cell's highest level, moved by r²SCAN's step from its k-point to the true top, and the gap of 2.1 eV is HSE06's by our DFT code.", "As the Fermi level rises through the gap, the defect's charge goes from +1 to −1. (+1/−1) lies 0.99 eV above the valence-band top and 1.09 eV below the conduction-band bottom. It takes more than one electron at once (negative U), and there the charge 0 lies 0.81 eV higher.", "Counting from the valence-band top, the study from r²SCAN+rVV10's energies, in the same gap, has (+1/−1) at 0.92 eV.", "At a charge of +1, it has 1 Se at 1.55 Å. At a charge of −1, it has 3 Al at 1.88 to 1.93 Å.", "The remaining notes are on the crystal's structure and ground state.", "The crystal lies 23 meV per atom above another structure of this formula, one built by analogy with a form of ZnAl₂Se₄, in space group I-4."]}, "run_times": {"this_property": ["Our DFT code, r²SCAN single point, 2 runs (7 atoms): 10 s (256 k-points) and 11 s (64 k-points) on 4 vCPUs.", "Our DFT code, r²SCAN single point with band energies, 3 runs (7 atoms): from 6 s (128 k-points, bands at 4 k-points) to 9 s (64 k-points, bands at 59 k-points) on 4 vCPUs, summing to 23 s.", "Our DFT code, HSE06 single point with band energies (7 atoms, 64 k-points, bands at 2 k-points): 21 s on 16 vCPUs (AMD EPYC).", "Our DFT code, r²SCAN DFPT Γ-point phonons, permittivity and Born charges with their ground state (7 atoms, 98 k-points, 392-point k-mesh for the density and further k-points of its own for the field's response): 3.4 min on 4 vCPUs (Intel Xeon Platinum 8259CL).", "pydefect, finite-size charge corrections, 20 runs: 2 to 3 s each on 4 vCPUs, summing to 42 s.", "Its runs, timed or not, include those on the perfect crystal, and the semilocal search for the defect's structures."]}}